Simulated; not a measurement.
{"material": "Im-3m Ta(110) on P6/mmm LaGa₂(0001)", "family": "joints between two conductors", "design": {"substrate": "LaGa2", "film": "Ta", "fit": 1}, "method": "One abrupt interface between two stoichiometric slabs in vacuum, at 0 K, with the film strained to the substrate. Indices are on the axes of each space group's standard setting. Each crystal was relaxed beforehand in r²SCAN+rVV10 in VASP. The learned potential PET-MAD ranked its faces and endings, and with D3 chose the arrangement, and but for magnetic metals and some other magnets set the film's thinning and inner displacements and each slab's far face, which DFT holds as they are. r²SCAN+rVV10 in our DFT code (PAW, 480 eV, dipole correction) relaxed up to 6 Å on each side of the interface, and the same atoms of each slab alone, for up to three pairs of endings. The values are those of the pair with the highest work of separation less the cost of its two cuts, which is the potential's less what the bare slabs gain in DFT.", "check_against_measurements": {"summary": "The works were compared with published values for 30 pairs. The 6 pairs of solid elements, whose values rest on estimated surface energies, were 0.27 J/m² off (root mean square), but the 24 of a metal on a carbide, nitride or boride, mostly measured as liquid drops and then raised by 28% (the median by which the solid metals' calculated surface energies exceed their liquids' measured surface tensions), were 1.3 J/m² too high on average, and their differences hardly beat predicting none (1.15 against 1.26 J/m²). The work functions of 41 faces, nearly all of elements, were 0.31 eV off, and 0.11 eV too low on average. Works between other compounds, and the distance, are unchecked. About a fifth of the library was added after this comparison: most of its magnets, ordered alloys and semimetals, every crystal of over 24 atoms, and those with Pr, Nd or a noble gas.", "properties": {"work of separation": {"bar": "missed, with an error in a change of 1.18 J/m², against a bar of 0.45 and 1.44 for predicting no change", "least_change_taken_as_resolved": "1.45 J/m²"}, "contact potential": {"bar": "missed, with an error in a change of 0.41 eV, against a bar of 0.30 and 0.82 for predicting no change", "least_change_taken_as_resolved": "0.45 eV"}}}, "warnings": ["Nothing tests how far the two crystals would react in time, or whether this interface could be grown. Other faces, endings or oxygen contents can give very different values."], "substrate": {"formula": "LaGa2", "space_group": "P6/mmm", "lattice_lengths_A": [4.283, 4.283, 4.457], "face": "(0001)", "cells_in_the_ending": 1, "outer_planes_before_relaxing": "Ga₂, La at 2.2 Å", "on_the_relaxed_bare_face": "each element's outermost atom lies at a depth of 0.0 Å for Ga and 1.9 Å for La", "bare_work_function_eV": 4.32}, "film": {"formula": "Ta", "space_group": "Im-3m", "lattice_lengths_A": [3.294, 3.294, 3.294], "face": "(110)", "cells_in_the_ending": 1, "outer_planes_before_relaxing": "Ta, Ta at 2.3 Å", "note": "The lattice lengths are the unstrained crystal's, and the bare levels the strained film's.", "bare_work_function_eV": 4.9}, "fit": "8 cells of Ta(110) on 4 of LaGa₂(0001), with [3-31] along [1-100], in 63.5 Å² and 76 atoms; the film is strained by +4.6% and −1.0% in the plane and −1.8% along its normal", "values": {"work_of_separation_J_per_m2": 3.53, "shortest_distance_across_A": 2.66, "contact_potential_eV": 0.58}, "standard_errors": {}, "definitions": {"work_of_separation_J_per_m2": "The energy to part the interface into two relaxed slabs, with the film still strained.", "shortest_distance_across_A": "The shortest distance between an atom of the substrate and one of the film.", "contact_potential_eV": "The film's work function less the substrate's, on the bare faces that join."}, "search": ["the learned potential PET-MAD, with D3's dispersion, relaxed 32 placings of 2 pairs of endings, and has a work of separation of 3.62 J/m² for this one", "LaGa₂ ends, before relaxing and in one cell of its face, in Ga₂, La at 2.2 Å"], "other_endings": ["in the same DFT with LaGa₂ ending in La, Ga₂ at 2.2 Å, which ranks 0.96 J/m² behind: contact potential +1.45 eV and work of separation 2.54 J/m², with a bare work function of 3.45 eV for LaGa₂ and Ta–La nearest across (its joined cell's furthest atom, of Ta, moved 0.20 Å)"], "bonding": "shortest distance across 2.66 Å (Ta–Ga, the film's atom first); contacts within 1.17 times their covalent radii and 0.7 Å of both atoms' shortest: Ta–Ga 40.9 per nm² at 2.66–3.34 Å", "structure": {"cell_A": [[0.0, 7.419, 0.0], [-8.566, 0.0, 0.0], [0.0, 0.0, 35.84]], "symbols": "La Ga Ga La Ga Ga La Ga Ga La Ga Ga La Ga Ga La Ga Ga La Ga Ga La Ga Ga La Ga Ga La Ga Ga La Ga Ga La Ga Ga Ta Ta Ta Ta Ta Ta Ta Ta Ta Ta Ta Ta Ta Ta Ta Ta Ta Ta Ta Ta Ta Ta Ta Ta Ta Ta Ta Ta Ta Ta Ta Ta Ta Ta Ta Ta Ta Ta Ta Ta", "substrate_atoms": 36, "positions_from_the_learned_potential_A": [[-4.28, 0.0, 6.87], [-4.28, 2.47, 8.8], [-2.14, 1.23, 8.78], [-4.28, 7.42, 11.12], [-4.28, 2.47, 13.26], [-2.14, 1.24, 13.26], [-4.28, 0.01, 15.45], [-3.91, 2.49, 17.81], [-2.04, 0.98, 17.4], [-6.42, 3.71, 6.87], [-6.42, 6.18, 8.8], [-4.28, 4.94, 8.78], [-6.42, 3.71, 11.12], [-6.42, 6.18, 13.26], [-4.28, 4.95, 13.26], [-6.47, 3.76, 15.6], [-6.51, 6.46, 17.41], [-4.65, 4.94, 17.8], [-8.57, 0.0, 6.87], [-8.56, 2.47, 8.8], [-6.42, 1.23, 8.78], [-8.56, 7.42, 11.12], [-0.0, 2.47, 13.26], [-6.42, 1.24, 13.26], [-8.56, 0.01, 15.48], [-8.55, 2.4, 17.8], [-6.15, 1.41, 17.63], [-2.14, 3.71, 6.87], [-2.14, 6.18, 8.8], [-8.56, 4.94, 8.78], [-2.13, 3.71, 11.12], [-2.14, 6.18, 13.26], [-0.0, 4.95, 13.26], [-2.08, 3.68, 15.6], [-2.4, 6.03, 17.64], [-8.57, 5.03, 17.8], [-8.56, 3.71, 28.97], [-1.6, 4.18, 26.81], [-8.56, 3.71, 24.48], [-1.64, 4.2, 22.24], [-8.56, 3.71, 20.16], [-1.06, 6.5, 28.97], [-2.67, 6.96, 26.81], [-1.06, 6.49, 24.48], [-2.71, 6.98, 22.11], [-1.04, 6.5, 19.92], [-2.13, 1.86, 28.97], [-3.74, 2.32, 26.81], [-2.13, 1.85, 24.48], [-3.75, 2.32, 22.17], [-2.12, 1.88, 19.92], [-3.2, 4.64, 28.97], [-4.81, 5.1, 26.81], [-3.2, 4.64, 24.48], [-4.8, 5.1, 22.17], [-3.14, 4.6, 19.95], [-4.28, 0.0, 28.97], [-5.88, 0.47, 26.81], [-4.28, 7.42, 24.48], [-5.85, 0.44, 22.11], [-4.28, 0.01, 19.61], [-5.35, 2.79, 28.97], [-6.95, 3.25, 26.81], [-5.35, 2.78, 24.48], [-6.91, 3.22, 22.24], [-5.41, 2.83, 19.95], [-6.42, 5.57, 28.97], [-8.02, 6.03, 26.81], [-6.42, 5.56, 24.48], [-8.02, 6.04, 22.2], [-6.44, 5.55, 19.93], [-7.49, 0.93, 28.97], [-0.53, 1.39, 26.81], [-7.49, 0.93, 24.48], [-0.53, 1.39, 22.2], [-7.51, 0.93, 19.92]], "relaxed_positions_A": [[-4.28, 0.0, 6.87], [-4.28, 2.47, 8.8], [-2.14, 1.23, 8.78], [-4.28, 7.42, 11.12], [-4.28, 2.47, 13.26], [-2.14, 1.24, 13.26], [-4.28, 0.0, 15.45], [-3.96, 2.48, 17.82], [-2.09, 0.99, 17.43], [-6.42, 3.71, 6.87], [-6.42, 6.18, 8.8], [-4.28, 4.94, 8.78], [-6.42, 3.71, 11.12], [-6.42, 6.18, 13.26], [-4.28, 4.95, 13.26], [-6.47, 3.75, 15.6], [-6.47, 6.43, 17.43], [-4.6, 4.94, 17.82], [-8.57, 0.0, 6.87], [-8.56, 2.47, 8.8], [-6.42, 1.23, 8.78], [-8.56, 7.42, 11.12], [0.0, 2.47, 13.26], [-6.42, 1.24, 13.26], [-8.56, 0.0, 15.5], [-8.57, 2.38, 17.77], [-6.18, 1.39, 17.63], [-2.14, 3.71, 6.87], [-2.14, 6.18, 8.8], [-8.56, 4.94, 8.78], [-2.13, 3.71, 11.12], [-2.14, 6.18, 13.26], [0.0, 4.95, 13.26], [-2.09, 3.67, 15.6], [-2.38, 6.03, 17.63], [-8.56, 5.04, 17.77], [-8.56, 3.72, 29.0], [-1.6, 4.18, 26.85], [-8.56, 3.71, 24.52], [-1.64, 4.18, 22.28], [-8.56, 3.71, 20.15], [-1.07, 6.5, 29.0], [-2.67, 6.96, 26.85], [-1.07, 6.49, 24.52], [-2.7, 6.97, 22.14], [-1.04, 6.51, 19.96], [-2.14, 1.86, 29.0], [-3.74, 2.32, 26.85], [-2.14, 1.86, 24.52], [-3.76, 2.31, 22.22], [-2.11, 1.89, 19.97], [-3.21, 4.64, 29.0], [-4.81, 5.11, 26.85], [-3.21, 4.64, 24.52], [-4.8, 5.11, 22.22], [-3.11, 4.61, 19.99], [-4.28, 0.01, 29.0], [-5.88, 0.47, 26.85], [-4.28, 7.42, 24.52], [-5.85, 0.44, 22.14], [-4.28, 0.0, 19.72], [-5.35, 2.79, 29.0], [-6.95, 3.25, 26.85], [-5.35, 2.78, 24.52], [-6.92, 3.24, 22.28], [-5.45, 2.81, 20.0], [-6.42, 5.57, 29.0], [-8.02, 6.03, 26.85], [-6.42, 5.57, 24.52], [-8.03, 6.05, 22.25], [-6.45, 5.52, 19.97], [-7.49, 0.93, 29.0], [-0.53, 1.4, 26.85], [-7.49, 0.93, 24.52], [-0.53, 1.37, 22.25], [-7.51, 0.91, 19.96]], "largest_force_eV_per_A": 0.017}, "run_times": ["structure search with the learned potential PET-MAD and D3 (76 atoms): 72 s on 16 vCPUs (Intel Xeon).", "r²SCAN+rVV10 relaxation of a slab in our DFT code, 3 runs (36 to 76 atoms): 174 to 429 s each on 16 vCPUs (AMD EPYC, Intel Xeon).", "r²SCAN+rVV10 single point of a slab in our DFT code, 3 runs (36 to 76 atoms): 87 to 548 s each on 16 vCPUs (AMD EPYC).", "r²SCAN+rVV10 relaxation of a slab in our DFT code, 2 runs (40 to 76 atoms): 37 to 186 s each on 16 vCPUs (AMD EPYC).", "r²SCAN+rVV10 single point of a slab in our DFT code, 2 runs (40 to 76 atoms): 28 to 129 s each on 16 vCPUs (AMD EPYC)."]}